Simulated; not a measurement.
{"formula": "YSc2HfAs4", "space_group": "P2/m", "property": "electric field gradients and quadrupole couplings", "method": {"name": "r²SCAN", "program": "dft", "known_error": "In our tests on 74 crystals, 83 quadrupole couplings of various elements lay typically 10% from the measured ones, and within 25% four times in five, though small ones can be far off."}, "notes": ["The gradients are for atoms at rest. Vzz is the tensor's principal value of largest size. A coupling is the size of eQVzz/h, for the isotope's tabulated quadrupole moment Q (Stone, IAEA, INDC(NDS)-0833, 2021). A site's number counts its element's sites in the structure's order.", "Spin–orbit coupling is left out, which can move the gradients at and beside Hf. In our tests it moved some heavy elements' by next to nothing, and Bi's in Bi₂Se₃ by over half."], "caution": "Some of these results are doubtful; see the notes after them.", "values": {"sites": {"Y": {"Vzz_1e21_V_per_m2": 0.59, "asymmetry": 0.01}, "Sc1": {"Vzz_1e21_V_per_m2": -0.33, "asymmetry": 0.96, "isotope": "45Sc", "quadrupole_coupling_size_MHz": 1.74, "highest_NQR_line_MHz": 0.336}, "Sc2": {"Vzz_1e21_V_per_m2": 0.37, "asymmetry": 0.61, "isotope": "45Sc", "quadrupole_coupling_size_MHz": 1.97, "highest_NQR_line_MHz": 0.405}, "Hf": {"Vzz_1e21_V_per_m2": -2.64, "asymmetry": 0.89, "isotope": "177Hf", "quadrupole_coupling_size_MHz": 215, "highest_NQR_line_MHz": 42.2}, "As1": {"Vzz_1e21_V_per_m2": -3.04, "asymmetry": 0.09, "Vzz_axis": "along its bonds to Sc and Y", "isotope": "75As", "quadrupole_coupling_size_MHz": 22.9, "highest_NQR_line_MHz": 11.4}, "As2": {"Vzz_1e21_V_per_m2": 2.91, "asymmetry": 0.05, "Vzz_axis": "along its bonds to Hf and Sc", "isotope": "75As", "quadrupole_coupling_size_MHz": 21.9, "highest_NQR_line_MHz": 10.9}}}, "structure": {"cell": {"a": 6.763, "b": 3.914, "c": 6.787, "beta": 109.34}, "sites": [["Y", "1a", 0, 0, 0], ["Sc", "1e", 0.5, 0.5, 0], ["Sc", "1g", 0.5, 0, 0.5], ["Hf", "1f", 0, 0.5, 0.5], ["As", "2m", 0.2523, 0, 0.7419], ["As", "2n", 0.2587, 0.5, 0.2622]], "relaxed_in": "r²SCAN", "starting_structure": "a calculated one from the Alexandria database"}, "ground_state": {"method": "r²SCAN", "program": "dft", "energy_above_hull_meV_per_atom": 21, "magnetic_order": "none"}, "notes_on_the_results": {"notes": ["By Löwdin's projections, As1's p orbital along the axis of Vzz holds 1.36 electrons, and the two across it 1.35 each on average; As2's p orbital along the axis of Vzz holds 1.35 electrons, and the two across it 1.37 each on average. These counts move charge from anions to cations, so they compare only between sites with like neighbours, and to about 0.03 electron. In our tests an imbalance of under 0.2 electron followed the gradient poorly.", "At Y, Sc1, Sc2 and Hf, a coarser mesh of k-points may change the gradient by up to a quarter, or by 0.04 × 10²¹ V/m² where it is small.", "Where the asymmetry is near 1, Vzz's sign and axis say little."]}, "run_times": {"this_property": ["r²SCAN single point with electric field gradients, 2 runs (8 atoms): 17 s (1,024 k-points) and 34 s (2,448 k-points) on 16 vCPUs (AMD EPYC).", "r²SCAN single point (8 atoms, 540 k-points): 15 s on 16 vCPUs (AMD EPYC).", "Together these used 18 vCPU-minutes."]}}